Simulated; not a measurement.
{"formula": "Zr2TiNi3PdAs4", "space_group": "Pm", "property": "relaxed structure and formation energy", "method": {"name": "r²SCAN", "program": "our DFT code", "known_error": "On compounds other than oxides and halides in our tests, it missed measured formation enthalpies by 0.06 eV per atom and volumes by 1.6% on average. Its competing phases and elements may have used any of our builds. Put on one zero, their energies agreed within 0.13 meV per atom in nine of ten, but about one magnetic run in fifty ended in another state."}, "notes": ["A learned potential took the relaxation's first steps, and DFT finished it. No distortion of lower symmetry was looked for, except any that an order of spins or orbitals brings, so the crystal may be unstable against one.", "The hull is built from a list of measured and predicted phases of these elements, in the same method. Most of those were relaxed by a learned potential and then loosely by DFT, which in a few left the potential's cell as it was.", "In our tests the cohesive energies of 22 transition metals missed by 0.4 eV per atom on average, and a compound carries its elements' errors in proportion.", "The states at the Fermi level are averaged over about 0.1 eV.", "A label such as Zr1 counts that element's sites, in the structure's order.", "The formation energy is relative to ω-Zr (lower in r²SCAN than its usual form), ω-Ti (lower in r²SCAN than its usual form), ferromagnetic fcc Ni, fcc Pd (ferromagnetic in r²SCAN, unlike the real metal; the moments lower that metal by about 10 meV per Pd atom) and black As (not its usual form).", "Our list of phases has no other structure of this formula, so none was compared."], "values": {"formation_energy_eV_per_atom": -0.821, "energy_above_hull_meV_per_atom": 42, "cohesive_energy_eV_per_atom": 4.97, "band_gap_eV": 0.0, "states_at_fermi_level_per_eV_per_atom": 0.21, "unenhanced_sommerfeld_coefficient_mJ_per_K2_per_mol_of_atoms": 0.49, "density_g_per_cm3": 7.61, "volume_Å3_per_atom": 16.12, "magnetic_order": "none", "dimensions_of_bonding": 3, "is_polar": true, "nearest_neighbours_Å": {"Ni–As": 2.33, "Pd–As": 2.47, "Zr–As": 2.6, "Ti–As": 2.66}, "neighbours": {"Zr1": "5 As (1 at 2.60, 2 at 2.71 and 2 at 2.80 Å), 4 Ni (1 at 2.85, 2 at 3.03 and 1 at 3.04 Å), 2 Pd at 2.96 Å and 2 Ti at 3.33 and 3.42 Å", "Zr2": "5 As (1 at 2.70, 2 at 2.71 and 2 at 2.79 Å), 5 Ni (1 at 2.77, 2 at 2.80 and 2 at 2.99 Å), 1 Pd at 3.06 Å and 2 Ti at 3.35 Å [1 more As at 3.36 Å]", "Ti": "5 As (2 at 2.66, 2 at 2.77 and 1 at 2.79 Å), 4 Ni (1 at 2.70, 2 at 2.86 and 1 at 3.02 Å), 2 Pd at 2.96 Å and 4 Zr (1 at 3.33, 2 at 3.35 and 1 at 3.42 Å) [1 more As at 3.68 Å]", "Ni1": "4 As (1 at 2.36, 2 at 2.42 and 1 at 2.57 Å), 2 Pd at 2.79 Å, 3 Zr (1 at 2.85 and 2 at 2.99 Å) and 1 Ti at 3.02 Å [NiAs₄ tetrahedron, angles 87 to 118°]", "Ni2": "4 As (2 at 2.33, 1 at 2.44 and 1 at 2.46 Å), 2 Ni at 2.64 Å, 1 Ti at 2.70 Å and 3 Zr (2 at 2.80 and 1 at 3.04 Å) [NiAs₄ tetrahedron, angles 102 to 114°]", "Ni3": "4 As (1 at 2.36, 1 at 2.39 and 2 at 2.46 Å), 2 Ni at 2.64 Å, 3 Zr (1 at 2.77 and 2 at 3.03 Å) and 2 Ti at 2.86 Å [NiAs₄ tetrahedron, angles 101 to 115°]", "Pd": "4 As (2 at 2.47, 1 at 2.57 and 1 at 2.63 Å), 2 Ni at 2.79 Å, 2 Ti at 2.96 Å and 3 Zr (2 at 2.96 and 1 at 3.06 Å) [PdAs₄ tetrahedron, angles 95 to 119°]", "As1": "4 Ni (1 at 2.36 and 3 at 2.46 Å) and 3 Zr (1 at 2.60 and 2 at 2.79 Å)", "As2": "2 Ni at 2.44 and 2.57 Å, 2 Pd at 2.47 Å, 2 Zr at 2.71 Å and 1 Ti at 2.79 Å", "As3": "3 Ni (1 at 2.36 and 2 at 2.42 Å), 1 Pd at 2.63 Å, 2 Ti at 2.66 Å and 3 Zr (1 at 2.70 and 2 at 2.80 Å)", "As4": "3 Ni (2 at 2.33 and 1 at 2.39 Å), 1 Pd at 2.57 Å, 2 Zr at 2.71 Å and 2 Ti at 2.77 Å"}, "shortest_distances_of_other_pairs_Å": {"Zr–Zr": 3.82, "Ti–Ti": 3.82, "Pd–Pd": 3.82}, "lowest_mixture_of_other_formulas": [{"formula": "Zr2Ni3As3", "space_group": "Pnma", "share_of_atoms": 0.367, "formation_energy_eV_per_atom": -0.861, "structure_is_from": "OQMD"}, {"formula": "Ti3Ni4As4", "space_group": "Pm", "share_of_atoms": 0.333, "formation_energy_eV_per_atom": -0.76, "structure_is_from": "OQMD"}, {"formula": "Zr3Pd4As4", "space_group": "Pm", "share_of_atoms": 0.212, "formation_energy_eV_per_atom": -0.934, "structure_is_from": "OQMD"}, {"formula": "Zr2NiAs2", "space_group": "P6_3/mmc", "share_of_atoms": 0.069, "formation_energy_eV_per_atom": -1.142, "structure_is_from": "the Materials Project"}, {"formula": "ZrPd3", "space_group": "P6_3/mmc", "share_of_atoms": 0.018, "formation_energy_eV_per_atom": -0.847, "structure_is_from": "the Materials Project"}], "energy_above_that_mixture_meV_per_atom": 42}, "structure": {"cell": {"a": 6.428, "b": 3.822, "c": 7.218, "beta": 91.39}, "sites": [["Zr", "1a", 0, 0, 0], ["Zr", "1b", 0.4544, 0.5, 0.5201], ["Ti", "1a", 0.5111, 0, 0.1437], ["Ni", "1a", 0.1302, 0, 0.3796], ["Ni", "1a", 0.592, 0, 0.7782], ["Ni", "1b", 0.34, 0.5, 0.8876], ["Pd", "1b", 0.8348, 0.5, 0.2732], ["As", "1a", 0.2168, 0, 0.6998], ["As", "1a", 0.7474, 0, 0.4732], ["As", "1b", 0.2323, 0.5, 0.1983], ["As", "1b", 0.7088, 0.5, 0.9326]], "relaxed_in": "r²SCAN", "before_relaxation": {"source": "a calculated one from the Open Quantum Materials Database", "space_group": "Pm", "cell": {"a": 6.428, "b": 3.848, "c": 7.324, "beta": 91.14}, "sites": [["Zr", "1a", 0, 0, 0], ["Zr", "1b", 0.4501, 0.5, 0.5153], ["Ti", "1a", 0.5102, 0, 0.141], ["Ni", "1a", 0.1263, 0, 0.3789], ["Ni", "1a", 0.5905, 0, 0.7739], ["Ni", "1b", 0.337, 0.5, 0.8842], ["Pd", "1b", 0.8298, 0.5, 0.2685], ["As", "1a", 0.2104, 0, 0.6965], ["As", "1a", 0.7478, 0, 0.4711], ["As", "1b", 0.2313, 0.5, 0.1954], ["As", "1b", 0.7097, 0.5, 0.9274]]}}, "repeats": [{"of": "relaxation and ground state", "report": ["VASP relaxed Zr₂TiNi₃PdAs₄ again in r²SCAN, from our DFT code's structure but with its own starting spins, with VASP's own PAW files and energies of the elements. Our DFT code's values are in brackets.", "It has space group Pm, with a = 6.428 Å (6.428 Å), b = 3.822 Å (3.822 Å), c = 7.215 Å (7.218 Å), β = 91.39° (91.39°), and no atom shifted by more than 0.003 Å within the cell.", "Formation energy: −0.825 eV per atom (−0.821).", "Volume: 16.11 Å³ per atom (16.12).", "Gap: 0.00 eV (0.00)."], "run_times": {"this_calculation": ["The learned potential PET-OMat, finite-difference Hessian to precondition DFT's relaxation (11 atoms): 13 s on 4 vCPUs (Intel Xeon)."]}}], "notes_on_the_results": {"notes": ["Through its 5 As, Zr1 shares edges with 2 Zr, 2 Ti, 4 Ni and 2 Pd, and corners with 4 Zr (Zr–As–Zr 134 to 135°), 4 Ti and 8 Ni. Through its 5 As, Zr2 shares edges with 2 Zr, 2 Ti, 5 Ni and 1 Pd, and corners with 4 Zr (Zr–As–Zr 134 to 135°), 5 Ni and 3 Pd. Through its 5 As, Ti shares edges with 4 Zr, 2 Ti, 4 Ni and 2 Pd, and corners with 4 Zr, 6 Ni and 2 Pd. Through its 4 As, Ni1 shares edges with 3 Zr, 1 Ti and 2 Pd, and corners with 5 Zr, 3 Ti and 8 Ni (Ni–As–Ni 105 to 131°). Through its 4 As, Ni2 shares edges with 3 Zr, 1 Ti and 2 Ni, and corners with 3 Zr, 3 Ti, 4 Ni (Ni–As–Ni 110 to 131°) and 4 Pd. Through its 4 As, Ni3 shares edges with 3 Zr, 2 Ti and 2 Ni, and corners with 5 Zr, 6 Ni (Ni–As–Ni 102 to 127°) and 2 Pd. Through its 4 As, Pd shares edges with 3 Zr, 2 Ti and 2 Ni, and corners with 3 Zr, 2 Ti, 6 Ni and 2 Pd (Pd–As–Pd 101°).", "No lower state came from starting with parallel or opposed spins.", "It has no gap, as the valence and conduction bands overlap, by at least 0.30 eV."]}, "run_times": {"relaxation_and_ground_state": ["The learned potential PET-OMat, first guess at the structure, which DFT may not use (11 atoms): 7 s on 4 vCPUs (AMD EPYC).", "Our DFT code, r²SCAN single point, 4 runs (11 atoms): from 12 s (180 k-points, light settings) to 31 s (48 k-points, spin-polarised) on 4 vCPUs (AMD EPYC), summing to 69 s.", "Our DFT code, r²SCAN single point, 8 runs: from 14 s (11 atoms, 192 k-points, spin-polarised, light settings) to 41 s (22 atoms, 96 k-points, spin-polarised, light settings) on 16 vCPUs, summing to 3.5 min.", "Our DFT code, r²SCAN relaxation (11 atoms, 210 k-points, 6 steps): 21 s on 16 vCPUs (AMD EPYC).", "Our DFT code, r²SCAN single point with band energies, 2 runs (11 atoms, 240 k-points): 28 s (bands at 361 k-points) and 65 s (bands at 1,166 k-points) on 16 vCPUs.", "Our DFT code, r²SCAN single point with band energies, 2 runs (11 atoms, 240 k-points): 21 s (bands at 15 k-points) and 30 s (bands at 10 k-points) on 4 vCPUs (AMD EPYC).", "Together these used 95 vCPU-minutes."]}}